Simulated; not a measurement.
{"formula": "BaBiO3", "space_group": "Pm-3m", "property": "optical response and colour of a metal", "method": {"name": "r²SCAN", "program": "dft", "known_error": "In our tests on 21 metals, its reflectance near 633 nm missed the measured one by 4 percentage points in the median, but by 19 to 28 in copper, TiN and AuAl₂, and in an earlier test by 38 in VN."}, "notes": ["The spectrum is that of independent particles, without local fields or spin–orbit coupling. The free electrons' damping isn't calculated, but taken as 0.1 eV. The transitions between bands are smeared by 0.1 eV, and their lifetimes, which would smooth peaks and dips, are left out.", "A reflectance is a flat surface's at normal incidence, and the colour is that of its mirror reflection in daylight. They and ε are means over polarisations. The film is free-standing and has that mean ε, and the sunlight is AM1.5G. The sphere is far smaller than the wavelength, and a value for a range is a mean over photon energy. The dip is the lowest clear local minimum from 390 to 750 nm, and its place is only rough.", "The lowest plasmon is taken as the first energy at which ε₁ rises through zero with an ε₂ under 2, or under 5 if that zero is sharp. The strongest peak of energy loss can lie far higher."], "caution": "The crystal's structure or ground state is in some doubt; see the notes after the results.", "values": {"unscreened_plasma_energy_of_free_electrons_eV": 4.06, "lowest_plasmon_eV": 1.8, "interband_onset_eV": 2.73, "width_of_clear_window_above_plasmon_eV": 0.93, "reflectance_percent": {"450 nm": 12, "550 nm": 5, "633 nm": 0, "650 nm": 2}, "permittivity_at_633_nm": {"ε1": 0.92, "ε2": 0.22}, "dip_in_reflectance": {"wavelength_nm": 630, "reflectance_percent": 0}, "interband_ε2": {"0.5 eV": 0.0, "0.75 eV": 0.0, "1 eV": 0.0, "1.25 eV": 0.0, "1.5 eV": 0.0, "2 eV": 0.0, "3 eV": 1.8, "5 eV": 2.6}, "colour_CIELAB": {"L*": 25, "a*": -5, "b*": -26, "C*": 27}, "sunlight_absorbed_by_an_opaque_piece_percent": 51, "daylight_through_a_10_nm_film_percent": 96, "absorption_of_a_small_sphere_in_water_um2_per_um3": {"400 to 700 nm": 4.3, "700 to 1350 nm": 41}, "mean_interband_ε2_from_800_to_2500_nm": 0.0}, "structure": {"cell": {"a": 4.37}, "sites": [["Ba", "1a", 0, 0, 0], ["Bi", "1b", 0.5, 0.5, 0.5], ["O", "3c", 0, 0.5, 0.5]], "relaxed_in": "r²SCAN", "starting_structure": "a calculated one from the Materials Project"}, "ground_state": {"method": "r²SCAN", "program": "dft", "energy_above_hull_meV_per_atom": 27, "magnetic_order": "none"}, "notes_on_the_results": {"notes": ["With the transitions between bands, the lowest plasmon lies at 1.80 eV, where the mean ε₁ rises through zero and ε₂, with the free electrons' part, is 0.28.", "Up to 8 eV, the mean ε₂ of the transitions between bands has local peaks of 2.0 at 3.2 eV, 4.2 at 4.7 eV and 5.4 at 7.0 eV. It first reaches 1 at 2.73 eV. It stays under 1 from the plasmon up to 2.73 eV, which is a clear window of 0.93 eV.", "Between 0.5 and 5 eV, a small sphere of it in water absorbs with its most prominent peak at 1.40 eV, where its cross-section for each volume is 250 μm² per μm³ and ε is −3.5 + 0.60i. The sphere's plasmon needs ε₁ near −3.5 and a small ε₂.", "The remaining notes are on the crystal's structure and ground state.", "The crystal lies 27 meV per atom above another structure of this formula, a measured one (COD 2100570) in space group C2/m.", "By the formula's charges, its Bi has a partly filled s shell, so in the real crystal those ions may split into two valences and open a gap. In our tests BaBiO₃, SrBiO₃ and BiO₂ were metals with one Bi site, but had gaps in lower forms with two."]}, "run_times": {"this_property": ["r²SCAN single point with independent-particle optics (5 atoms, 686 k-points, 31 empty bands): 59 s on 4 vCPUs (AMD EPYC)."]}}